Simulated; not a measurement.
{"formula": "Sr2CeHfO6", "space_group": "P2_1/c", "property": "band gap", "method": {"name": "HSE06, without phonons or spin–orbit coupling, but for the values that name the coupling", "program": "dft", "known_error": "In our three tests on gaps that end in an empty f level, HSE06 without spin–orbit coupling lay 0 to 1.1 eV above the measured optical gap."}, "notes": ["HSE06's band edges were sought on its k-mesh, at points where the ground state's bands lie at or near their edges, and where its own levels pointed to a narrower gap. So a place that symmetry doesn't fix is usually taken from those bands, and is only rough.", "The change that spin–orbit coupling makes to the gap is from HSE06 made self-consistent with it.", "Coordinates of k are in the reciprocal axes of the conventional cell."], "structure": {"cell": {"a": 5.889, "b": 5.995, "c": 10.226, "beta": 124.97}, "sites": [["Sr", "4e", 0.2603, 0.0412, 0.7497], ["Ce", "2a", 0, 0, 0], ["Hf", "2d", 0.5, 0, 0.5], ["O", "4e", 0.1681, 0.0312, 0.2597], ["O", "4e", 0.2642, 0.6993, 0.0476], ["O", "4e", 0.3536, 0.2163, 0.0503]], "relaxed_in": "r²SCAN", "starting_structure": "a calculated one from the Alexandria database"}, "values": {"band_gap_eV": 4.32, "gap_type": "direct", "valence_top_at": "near k = (0.46, 0.02, −0.6)", "conduction_bottom_at": "near k = (0.46, 0.02, −0.6)", "least_direct_gap_eV": 4.32, "band_gap_with_spin_orbit_eV": 4.23, "gap_type_with_spin_orbit": "indirect, but nearly direct", "least_direct_gap_with_spin_orbit_eV": 4.24}, "ground_state": {"method": "r²SCAN", "program": "dft", "energy_above_hull_meV_per_atom": 27, "band_gap_eV": 2.65, "band_gap_with_spin_orbit_eV": 2.58, "magnetic_order": "none"}, "notes_on_the_results": {"notes": ["The conduction bands are as low at the zone-boundary point k = (0.5, 0, 0), to within 0.01 eV."]}, "run_times": {"this_property": ["HSE06 single point with band energies, 2 runs (20 atoms): 99 s (18 k-points, bands at 2 k-points) and 4.7 min (36 k-points, bands at 8 k-points) on 16 vCPUs (Intel Xeon).", "HSE06+SOC single point with band energies (20 atoms, 18 k-points, bands at 2 k-points): 9.3 min on 32 vCPUs (Intel Xeon).", "Together these used 6.6 vCPU-hours."]}}